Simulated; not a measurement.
{"formula": "Ir5Sn6Bi", "space_group": "I4mm", "property": "Mössbauer parameters", "of": {"nucleus": "119Sn"}, "method": {"name": "r²SCAN", "program": "dft", "known_error": "In our tests its isomer shifts missed 27 measured ones by 0.12 mm/s on average, and its splittings were typically a quarter off, and too large for tin(II)."}, "notes": ["The parameters are for atoms at rest. Velocities are for the γ ray of 23.87 keV. The splitting has the sign of eQVzz, for the excited level's tabulated quadrupole moment Q of −132 mb (Stone, IAEA, INDC(NDS)-0833, 2021). A site's number counts its element's sites in the structure's order.", "The isomer shift is against CaSnO₃ or SnO₂, from the density at the nucleus by a straight line that is fitted to the measured shifts of 27 sites. How well it ranks similar crystals hasn't been tested.", "Spin–orbit coupling is left out, which can move the gradients at and beside Ir, Sn and Bi. In our tests it moved some heavy elements' by next to nothing, and Bi's in Bi₂Se₃ by over half.", "Where the asymmetry is near 1, the signs and Vzz's axis say little."], "structure": {"cell": {"a": 8.615, "c": 6.569}, "sites": [["Ir", "2a", 0, 0, 0], ["Ir", "8d", 0.248, 0, 0.3143], ["Sn", "4b", 0, 0.5, 0.0739], ["Sn", "8c", 0.2154, 0.2154, 0.9893], ["Bi", "2a", 0, 0, 0.5916]], "relaxed_in": "r²SCAN", "starting_structure": "a calculated one, made by putting other elements into a structure from the Materials Project or the Crystallography Open Database and relaxing it with the learned potential PET-OMat"}, "values": {"sites": {"Sn1": {"isomer_shift_mm_per_s": 1.56, "quadrupole_splitting_mm_per_s": 0.51, "Vzz_1e21_V_per_m2": -5.5, "asymmetry": 0.91, "Vzz_axis": "at right angles to c"}, "Sn2": {"isomer_shift_mm_per_s": 1.75, "quadrupole_splitting_mm_per_s": 1.98, "Vzz_1e21_V_per_m2": -23.1, "asymmetry": 0.46, "Vzz_axis": "at 23° to its shortest bond (to Ir)"}}, "mean_isomer_shift_mm_per_s": 1.69}, "ground_state": {"method": "r²SCAN", "program": "dft", "energy_above_hull_meV_per_atom": 32, "magnetic_order": "none"}, "notes_on_the_results": {"notes": ["By Löwdin's projections, Sn1's valence shell holds 1.34 s and 2.56 p electrons, of which the p orbital along the axis of Vzz holds 0.88 electrons, and the two across it 0.84 each on average; Sn2's valence shell holds 1.43 s and 2.56 p electrons, of which the p orbital along the axis of Vzz holds 1.02 electrons, and the two across it 0.77 each on average. These counts move charge from anions to cations, so they compare only between sites with like neighbours, and to about 0.03 electron. In our tests such counts followed large changes of a gradient, but not always those of about 10%. In a few test crystals an s electron was worth about +3.6 mm/s of shift, and a p electron −0.4."]}, "run_times": {"this_property": ["r²SCAN single point with electric field gradients (12 atoms, 768 k-points): 19 s on 16 vCPUs (AMD EPYC).", "r²SCAN single point with electric field gradients (12 atoms, 360 k-points): 32 s on 4 vCPUs (AMD EPYC).", "r²SCAN single point (12 atoms, 360 k-points): 46 s on 4 vCPUs (AMD EPYC).", "Together these used 10 vCPU-minutes."]}}